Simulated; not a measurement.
{"formula": "K3Be2PaO6", "space_group": "P-3m1", "property": "relaxed structure and formation energy", "method": {"name": "r²SCAN", "program": "dft", "known_error": "On compounds of Pa to Cm in our tests, with or without rVV10, it missed over 50 measured formation enthalpies by 0.07 to 0.08 eV per atom and 147 volumes by 2.2% on average. Its competing phases and elements may have used any of our builds. Put on one zero, their energies agreed within 0.13 meV per atom in nine of ten, but about one magnetic run in fifty ended in another state."}, "notes": ["A learned potential took the relaxation's first steps, and DFT finished it. No distortion of lower symmetry was looked for, except any that an order of spins or orbitals brings, so the crystal may be unstable against one.", "The values with spin–orbit coupling rest on a further run, with no atom moved. All the others leave it out. With Pa to Cm we haven't tested the coupling's effect on the formation energy against measurement, and it can differ much between functionals and between programs.", "The hull is built from a list of measured and predicted phases of these elements, in the same method. Most of those were relaxed by a learned potential and then loosely by DFT, which in a few left the potential's cell as it was.", "In our tests the cohesive energies of Th to Cm missed by up to 1 eV per atom.", "A label such as K1 counts that element's sites, in the structure's order.", "The formation energy is relative to bcc K, hcp Be, tetragonal Pa and O₂ molecules.", "Our list of phases has no other structure of this formula, so none was compared.", "Few compounds of Pa have been made, so a missing competing phase is likelier than usual.", "Protactinium has no stable isotope, so this crystal is radioactive.", "Where empty 5f levels set the gap, that in r²SCAN can be far narrower than a hybrid functional's, and we haven't tested it against measurement."], "structure": {"cell": {"a": 5.685, "c": 6.906}, "sites": [["K", "1a", 0, 0, 0], ["K", "2d", "1/3", "2/3", 0.2614], ["Be", "2d", "1/3", "2/3", 0.6965], ["Pa", "1b", 0, 0, 0.5], ["O", "6i", 0.1766, 0.8234, 0.692]], "relaxed_in": "r²SCAN", "before_relaxation": {"source": "a calculated one from the Alexandria database", "space_group": "P-3m1", "cell": {"a": 5.726, "c": 7}, "sites": [["K", "1a", 0, 0, 0], ["K", "2d", "1/3", "2/3", 0.2616], ["Be", "2d", "1/3", "2/3", 0.6946], ["Pa", "1b", 0, 0, 0.5], ["O", "6i", 0.1766, 0.8234, 0.6902]]}}, "values": {"formation_energy_eV_per_atom": -2.732, "energy_above_hull_meV_per_atom": 54, "cohesive_energy_eV_per_atom": 5.53, "band_gap_eV": 3.46, "gap_is_direct": true, "least_direct_gap_eV": 3.46, "density_g_per_cm3": 3.97, "volume_Å3_per_atom": 16.11, "magnetic_order": "none", "formation_energy_with_spin_orbit_eV_per_atom": -2.743, "band_gap_with_spin_orbit_eV": 3.45, "least_direct_gap_with_spin_orbit_eV": 3.45, "dimensions_of_bonding": 3, "is_polar": false, "nearest_neighbours_Å": {"Be–O": 1.54, "Pa–O": 2.19, "K–O": 2.75}, "neighbours": {"K1": "6 O at 2.75 Å", "K2": "6 O at 2.86 Å [3 more O at 3.35 Å]", "Be": "3 O at 1.54 Å [BeO₃ trigonal plane]", "Pa": "6 O at 2.19 Å [PaO₆ octahedron]", "O": "1 Be at 1.54 Å, 1 Pa at 2.19 Å and 3 K (1 at 2.75 and 2 at 2.86 Å)"}, "shortest_distances_of_other_pairs_Å": {"K–Be": 3.0, "K–Pa": 3.45, "Be–Pa": 3.55, "K–K": 3.75}, "lowest_mixture_of_other_formulas": [{"formula": "K3PaO4", "space_group": "P2/c", "share_of_atoms": 0.667, "formation_energy_eV_per_atom": -2.691, "structure_is_by_analogy": true}, {"formula": "BeO", "space_group": "P6_3mc", "share_of_atoms": 0.333, "formation_energy_eV_per_atom": -2.978, "structure_is_from": "the Materials Project"}], "energy_above_that_mixture_meV_per_atom": 54}, "notes_on_the_results": {"notes": ["Through its 3 O, Be shares corners with 3 Pa. Through its 6 O, Pa shares corners with 6 Be. That count leaves out K.", "No moments survive from a start with parallel spins.", "The band gap is direct, at A. The valence bands are as high at Γ, to within 0.01 eV."]}, "run_times": {"relaxation_and_ground_state": ["The learned potential PET-MAD, first guess at the structure, which DFT may not use (12 atoms): 14 s on 4 vCPUs (AMD EPYC).", "r²SCAN single point, 3 runs (12 atoms): from 5 s (36 k-points) to 7 s (4×4×4 k-mesh, spin-polarised) on 4 vCPUs, summing to 18 s.", "r²SCAN relaxation (12 atoms, 4×4×4 k-mesh, 7 steps): 10 s on 4 vCPUs (AMD EPYC).", "r²SCAN single point with band energies, 2 runs (12 atoms, 4×4×4 k-mesh): 5 s (bands at 8 k-points) and 16 s (bands at 39 k-points) on 4 vCPUs.", "r²SCAN+SOC single point with band energies (12 atoms, 36 k-points, bands at 10 k-points): 6 s on 16 vCPUs (Intel Xeon).", "Together these used 5.8 vCPU-minutes."]}}